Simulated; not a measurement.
{"formula": "NaLi2HgF8", "space_group": "P2/m", "property": "magnetic ground state among collinear orders", "method": {"name": "r²SCAN", "program": "dft", "known_error": "On insulators without a U in our tests, it told rightly whether a magnet has a net moment or is an antiferromagnet in 124 of 135, missed measured ordered moments by 0.4 μB on average, and gave an order to 9 of 22 that really have none. Its competing phases and elements may have used any of our builds. Put on one zero, their energies agreed within 0.13 meV per atom in nine of ten, but about one magnetic run in fifty ended in another state."}, "notes": ["The moments are spins alone, and a site's is that within a sphere whose radius is about 0.4 of its atom's shortest bond.", "A label such as F1 counts that element's sites, in the structure's order.", "The values with spin–orbit coupling rest on a further run, with no atom moved and the spins started along c. All the others leave it out.", "The gap of a halide in r²SCAN is typically 25 to 35% too narrow, by our tests."], "caution": "Some of these results are doubtful; see the notes after them.", "values": {"magnetic_order": "antiferromagnetic", "kind_of_order_is_decided_in_this_method": false, "net_moment_μB_per_formula_unit": 0.0, "site_moments_μB": {"Hg": [0.57, -0.57], "F1": [0.49, -0.49], "F2": [0.21, -0.21], "F3": [0.23, -0.23]}, "with_spin_orbit": {"sizes_of_spin_moments_μB": {"Hg": 0.57, "F": {"from": 0.2, "to": 0.49}}}, "without_it_on_the_same_k_points": {"sizes_of_spin_moments_μB": {"Hg": 0.57, "F": {"from": 0.21, "to": 0.49}}}, "list_of_orders": [{"order": "spins opposed in all of the Hg–Hg pairs at 4.65 Å, none at 4.76 Å and none at 6.75 Å", "energy_meV_per_magnetic_atom": -10.4}, {"order": "spins opposed in all of the Hg–Hg pairs at 4.65 Å, none at 4.76 Å and all at 6.75 Å", "energy_meV_per_magnetic_atom": -9.7}, {"order": "spins opposed in none of the Hg–Hg pairs at 4.65 Å, all at 4.76 Å and none at 6.75 Å", "energy_meV_per_magnetic_atom": -9.6}, {"order": "spins opposed in none of the Hg–Hg pairs at 4.65 Å, all at 4.76 Å and all at 6.75 Å", "energy_meV_per_magnetic_atom": -8.8}, {"order": "parallel spins", "energy_meV_per_magnetic_atom": 0}]}, "structure": {"cell": {"a": 4.657, "b": 6.762, "c": 4.745, "beta": 90.1}, "sites": [["Na", "1a", 0, 0, 0], ["Li", "2l", 0.5, 0.2636, 0.5], ["Hg", "1b", 0, 0.5, 0], ["F", "2m", 0.3374, 0, 0.6275], ["F", "2n", 0.2973, 0.5, 0.6743], ["F", "4o", 0.2176, 0.2664, 0.1889]], "relaxed_in": "r²SCAN", "starting_structure": "a calculated one from the Alexandria database"}, "ground_state": {"method": "r²SCAN", "program": "dft", "energy_above_hull_meV_per_atom": 63}, "notes_on_the_results": {"notes": ["By their coarse meshes of k-points, the list's energies can be several meV off.", "The magnetic order is undecided, since the orders that were compared may have ended in different structures or states. The values are for the one that ends lowest. Spins are opposed in half of the Hg–Hg pairs at 4.66 Å and in half at 4.74 Å. The spins form (1 0 −1) layers 3.3 Å apart, two up and two down.", "This is the lowest state found from 29 collinear starts. The list's distances and energies, per Hg, are from rougher runs with fewer k-points, on the structure relaxed from parallel spins. The order that ends lowest has half at 4.65 Å, half at 4.76 Å and none at 6.75 Å opposed. With the two compared states relaxed and with the full k-points, this state lies 19.9 meV per Hg below parallel spins. The order that is lowest in the list ends 7.3 meV per Hg above this one. Spins are opposed in half of the contacts between its F₂ radicals and their nearest Hg atoms, at 4.13 Å. The list leaves out this state, since none of those runs has its radicals' directions, and by the final runs it lies 19.9 meV per Hg below the list's zero. In the list, an opposed order is told only by its metal spins, though those on F were started in several directions, which changes the energy too."]}}